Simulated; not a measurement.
{"formula": "CaHf(SO4)3", "space_group": "R3c", "property": "band gap under pressure", "method": {"name": "r²SCAN, from cells of slightly less and more volume with the shape and atoms relaxed, at 0 K", "program": "dft", "known_error": "In our tests of r²SCAN on nine mostly stiff crystals without moments, the gap's dE/d ln V was on average 1.0 eV from the measured one and its dE/dP 7 meV per GPa, though a soft crystal's error per GPa can be many times that."}, "notes": ["The slopes leave out spin–orbit coupling, which can change them.", "The remaining notes are on the crystal's structure and ground state.", "The gap in r²SCAN is typically 20 to 30% too narrow, by our tests."], "structure": {"cell": {"a": 8.948, "c": 23.542}, "sites": [["Ca", "6a", 0, 0, -0.0015], ["Hf", "6a", 0, 0, 0.2103], ["S", "18b", 0.0702, 0.3718, 0.2763], ["O", "18b", 0.0279, 0.207, 0.5617], ["O", "18b", 0.0786, 0.2126, 0.2616], ["O", "18b", 0.0914, 0.4363, 0.6277], ["O", "18b", 0.194, 0.452, 0.3253]], "relaxed_in": "r²SCAN", "starting_structure": "a calculated one from the Materials Project"}, "values": {"gap_slope_with_pressure_meV_per_GPa": null, "gap_slope_with_log_volume_eV": null, "least_direct_gap_slope_with_log_volume_eV": null, "hydrostatic_bulk_modulus_GPa": null}, "ground_state": {"method": "r²SCAN", "program": "dft", "energy_above_hull_meV_per_atom": 0, "band_gap_eV": 5.43, "band_gap_with_spin_orbit_eV": 5.35, "magnetic_order": "none"}, "notes_on_the_results": {"notes": ["Under pressure the cell's shape doesn't follow smoothly, so the numbers that follow may be far off, and don't count as results. With 2% less and more volume (steps of 0.02 in ln V), and the shape and atoms relaxed, the pressure changes by +1.46 and −1.50 GPa, which is a bulk modulus of 74.1 GPa. Each 1% of volume changes a by 0.46% and c by 0.09%. The r²SCAN gap changes by +95 meV when squeezed and by −100 meV when stretched, so dE/d ln V is −4.85 eV and dE/dP is 65.5 meV per GPa. The least direct gap changes by +93 meV when squeezed and by −98 meV when stretched, so its dE/d ln V is −4.78 eV and its dE/dP is 64.5 meV per GPa."]}, "run_times": {"this_property": ["r²SCAN relaxation in a fixed cell, 7 runs (34 atoms, 108 k-points): from 25 s (2 steps) to 63 s (7 steps) on 16 vCPUs (AMD EPYC), summing to 5.5 min.", "r²SCAN single point with band energies, 3 runs (34 atoms, bands at 24 k-points): from 17 s (16 k-points) to 19 s (25 k-points) on 16 vCPUs (AMD EPYC), summing to 53 s.", "Together these used 1.7 vCPU-hours."]}}